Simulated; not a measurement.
{"formula": "RbCN3O6", "space_group": "P2_1/c", "property": "Bader charges", "method": {"name": "r²SCAN, with Bader's analysis of the density", "program": "our DFT code", "known_error": "In our tests on over 100 crystals, our DFT code's and VASP's mean charges of an element differed by 0.01 e in the median, and by about 0.3 e at most, in perchlorates, where our DFT code's match a calculation with all the electrons."}, "notes": ["Sites are numbered by element in the order of the structure's list, and are given only where an element's atoms differ by 0.05 e or more.", "A Bader charge is not an oxidation state: in a salt it's usually smaller, and in an alloy it also counts how the atoms share the space.", "Our own script averages the atoms' charges, and gives any maximum of the density on a bond between two like atoms of a non-metal or metalloid to those atoms.", "The remaining notes are on the crystal's structure and ground state.", "The gap in r²SCAN is typically 20 to 30% too narrow, by our tests."], "values": {"mean_charges_e": {"Rb": 0.92, "C": 1.2, "N": 0.31, "O": -0.51}, "charges_of_unlike_sites_e": {"N1": 0.36, "N2": 0.28, "N3": 0.29}, "mean_basin_volumes_Å3": {"Rb": 25.9, "C": 6.8, "N": 6.9, "O": 15.6}}, "structure": {"cell": {"a": 7.825, "b": 8.24, "c": 11.076, "beta": 124.46}, "sites": [["Rb", "4e", 0.1175, 0.113, 0.3751], ["C", "4e", 0.4036, 0.6138, 0.6216], ["N", "4e", 0.2735, 0.5312, 0.6533], ["N", "4e", 0.3207, 0.7322, 0.5127], ["N", "4e", 0.3909, 0.0612, 0.8062], ["O", "4e", 0.1295, 0.7493, 0.9357], ["O", "4e", 0.1377, 0.6075, 0.6526], ["O", "4e", 0.2951, 0.0802, 0.8636], ["O", "4e", 0.3103, -0.0035, 0.6845], ["O", "4e", 0.3039, 0.1148, 0.1805], ["O", "4e", 0.4371, 0.6846, 0.9958]], "relaxed_in": "r²SCAN", "starting_structure": "a calculated one from the Materials Cloud three-dimensional crystals database, as copied in the data set Massive Atomic Diversity"}, "ground_state": {"method": "r²SCAN", "program": "our DFT code", "energy_above_hull_meV_per_atom": 472, "magnetic_order": "none"}, "run_times": {"this_property": ["Our DFT code, r²SCAN single point with Bader charges (44 atoms, 60 k-points): 28 s on 16 vCPUs (Intel Xeon)."]}}